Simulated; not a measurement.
{"formula": "MgGaAs", "space_group": "C2", "property": "band gap", "method": {"name": "HSE06, without phonons or spin–orbit coupling, but for the values that name the coupling", "program": "dft", "known_error": "In our tests on 27 semiconductors to which it gave under 1 eV, HSE06 missed the measured gap by 0.2 eV on average."}, "notes": ["HSE06's band edges were sought on its k-mesh, at points where the ground state's bands lie at or near their edges, and where its own levels pointed to a narrower gap. So a place that symmetry doesn't fix is usually taken from those bands, and is only rough.", "Coordinates of k are in the reciprocal axes of the conventional cell."], "structure": {"cell": {"a": 7.859, "b": 4.545, "c": 7.936, "beta": 108.54}, "sites": [["Mg", "4c", 0.2322, 0, 0.1499], ["Ga", "4c", 0.1925, 0.0612, 0.5131], ["As", "4c", 0.0868, 0.998, 0.785]], "relaxed_in": "r²SCAN", "starting_structure": "a calculated one from the Alexandria database"}, "values": {"band_gap_eV": 0.52, "gap_type": "indirect", "valence_top_at": "near k = (0.5, 0, −0.33)", "conduction_bottom_at": "zone-boundary point k = (1, 0, 0)", "least_direct_gap_eV": 0.65, "least_direct_gap_at": "near k = (0.5, 0, −0.18)", "band_gap_with_spin_orbit_eV": 0.51}, "ground_state": {"method": "r²SCAN", "program": "dft", "energy_above_hull_meV_per_atom": 117, "band_gap_eV": 0.33, "magnetic_order": "none"}, "notes_on_the_results": {"notes": ["The gap with spin–orbit coupling is HSE06's, less the 0.01 eV that the coupling takes from the gap in r²SCAN on this structure."]}, "run_times": {"this_property": ["HSE06 single point with band energies (6 atoms, 108 k-points, bands at 6 k-points): 16 s on 16 vCPUs (AMD EPYC).", "r²SCAN+SOC single point with band energies (6 atoms, 108 k-points, with a search for the band edges over many further k-points): 16 s on 16 vCPUs (AMD EPYC).", "Together these used 8.5 vCPU-minutes.", "Of these, the runs added for a study of the band edges with spin–orbit coupling (methods run: r²SCAN+SOC) used 4.3 vCPU-minutes.", "A calculation may also rest on runs that weren't added for it."]}}